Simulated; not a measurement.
{"formula": "BaPdAuGa2", "space_group": "P4/nmm", "property": "orbital make-up of the electronic states", "method": {"name": "r²SCAN, with Löwdin's projections of the states", "program": "our DFT code", "known_error": "In our tests on 61 crystals, our DFT code and VASP agreed within 0.05 eV on a centre and 1 point on a share nine times in ten, but another choice of orbitals often changes a share by 10 to 60% of itself, and typically moves a centre by 0.1 eV, or by 0.3 for an early metal's d and 0.7 for a metal's p."}, "notes": ["Our DFT code projects the states on free atoms' orbitals, made orthogonal by Löwdin's method, and our own script averages over energy, so counts and shares are approximate.", "A shell's centre is the mean energy of the middle 80% of its filled states, over all its element's atoms, and its marks are the means around their 10% and 90% points. Its count includes its share of the bonds, so a formally empty shell has one too.", "Energies are from the Fermi level, and states are counted down to −12 eV, or −17 for Ba 5p, Ga 4s and Ga 4p. A shell may have gaps between its marks, so its centre is a mean and needn't be a level. Weight in a distant band can pull a mark far out, and the centre too.", "Densities of states are of both spins, and are converged to about 5%, except beside narrow peaks and in dips. Those at the Fermi level are averaged over about 0.1 eV, so beside a steep edge they take in its tail.", "The rest of the states lies in shells that aren't named, such as most elements' outer s, or in no orbital, as between the atoms. Most metals' empty p shells aren't projected on, so their neighbours' counts and shares take in part of that weight.", "The empty d shell of Ba is projected on for the shares, and not for the counts.", "The d shell of Ba is wide enough to take in part of the neighbours' states, so its weight at the Fermi level can be too high.", "These states are calculated without spin–orbit coupling, which would split Au 5d and Ba 5p."], "values": {"filled_shells": {"Ba 5p": {"electrons_per_atom": 5.9, "centre_eV": -13.47, "lower_mark_eV": -13.6, "upper_mark_eV": -12.4}, "Pd 4d": {"electrons_per_atom": 9.4, "centre_eV": -3.21, "lower_mark_eV": -4.5, "upper_mark_eV": -2.2}, "Au 5d": {"electrons_per_atom": 9.6, "centre_eV": -4.92, "lower_mark_eV": -5.9, "upper_mark_eV": -3.9}, "Ga 4s": {"electrons_per_atom": 1.4, "centre_eV": -6.12, "lower_mark_eV": -8.3, "upper_mark_eV": -1.6}, "Ga 4p": {"electrons_per_atom": 2.3, "centre_eV": -2.74, "lower_mark_eV": -7.1, "upper_mark_eV": -0.3}}, "states_at_the_fermi_level_per_eV_per_atom": 0.42, "mean_states_per_eV_per_atom_in_ranges_from_the_fermi_level": {"−1.5 to 0 eV": 0.43, "−0.3 to 0 eV": 0.5, "0 to 0.3 eV": 0.44, "0 to 1.5 eV": 0.46}, "shares_at_the_fermi_level_percent": {"Ga 4p": 51, "Ba 5d": 21, "Pd 4d": 9, "Ga 4s": 5, "Au 5d": 4, "the rest": 10}, "states_at_the_fermi_level_per_eV_per_atom_of_its_element": {"Ba 5d": 0.43, "Pd 4d": 0.19, "Au 5d": 0.085, "Ga 4s": 0.056, "Ga 4p": 0.53}}, "structure": {"origin_choice": 2, "cell": {"a": 4.577, "c": 10.516}, "sites": [["Ba", "2c", 0.25, 0.25, 0.2445], ["Pd", "2a", 0.75, 0.25, 0], ["Au", "2c", 0.25, 0.25, 0.6317], ["Ga", "2b", 0.75, 0.25, 0.5], ["Ga", "2c", 0.25, 0.25, 0.8925]], "relaxed_in": "r²SCAN", "starting_structure": "a calculated one from the Open Quantum Materials Database"}, "ground_state": {"method": "r²SCAN", "program": "our DFT code", "energy_above_hull_meV_per_atom": 23, "magnetic_order": "none"}, "notes_on_the_results": {"notes": ["Within 1.5 eV of the Fermi level the density of states, per eV and atom and averaged over about 0.1 eV, is highest (0.61) at −0.50 eV. Within 1.5 eV of the Fermi level it is lowest (0.21) at the lower end of that range."]}, "run_times": {"this_property": ["Our DFT code, r²SCAN single point with density of states, 2 runs (10 atoms, 256 k-points, 1,372-point k-mesh for the density of states): 20 to 22 s each on 16 vCPUs (AMD EPYC).", "Of these, the runs added for the analysis of the shells (methods run: r²SCAN) used 5.9 vCPU-minutes.", "Of these, the runs added for the analysis of the Fermi level (methods run: r²SCAN) used 5.3 vCPU-minutes.", "A calculation may also rest on runs that weren't added for it."]}}